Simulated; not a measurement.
{"formula": "Ni5Pt2", "space_group": "C2/m", "property": "surface energy and work function", "of": {"face": "(0 0 1)", "termination": "Ni, with Ni at 0.74 Å and Pt at 1.56 Å beneath it as cut"}, "method": {"name": "r²SCAN on a slab", "program": "dft", "known_error": "In our r²SCAN tests on four faces of Fe and Ni, work functions were 0.25 to 1.0 eV too low, and Fe's mean surface energy matched measurement; other magnets' are untested."}, "notes": ["The slab was started in the crystal's magnetic order, and no other was tried at the face.", "The surface stress is rough: in our test on one face of a metal, it went from 0.8 to 1.9 N/m with the mesh and the thickness.", "The moments are sizes, for each element's outermost atoms, however deep those lie. Each is within a sphere whose radius is about 0.4 of its atom's shortest bond, so a change in that bond at the face changes the value by that alone.", "The cut breaks 54.0 Ni–Ni (2.44 to 2.64 Å) and 13.5 Ni–Pt (2.53 Å) bonds per nm², for the two new faces together.", "The slab is bare and stoichiometric. A learned potential (PET-OMat) chose its cut and starting positions, from which r²SCAN relaxed it. A reconstruction may have been missed, and no other thickness was tried.", "The values leave out spin–orbit coupling.", "The remaining notes are on the crystal's structure and ground state.", "r²SCAN can give a metal moments that are too large, or that the real one lacks, and can choose the wrong order."], "values": {"surface_energy_J_per_m2": 2.43, "work_function_eV": 4.4, "tensile_surface_stress_averaged_over_directions_N_per_m": 1.2, "outer_atoms_move_out_from_slab_middle_A": {"Ni": -0.11}, "moment_within_spheres_of_topmost_atoms_μB": {"Ni": 1.1, "Pt": 0.35}, "their_moment_within_spheres_in_the_crystal_μB": {"Ni": 0.88, "Pt": 0.36}}, "structure": {"cell": {"a": 8.062, "b": 3.677, "c": 5.762, "beta": 98.7}, "sites": [["Ni", "2a", 0, 0, 0], ["Ni", "4i", 0.1366, 0, 0.4285], ["Ni", "4i", 0.4279, 0, 0.298], ["Pt", "4i", 0.2893, 0, 0.8452]], "relaxed_in": "r²SCAN", "starting_structure": "a calculated one from the Alexandria database", "slab": {"atoms": 14, "thickness_A": 11.4, "surface_cell": {"a": 3.68, "b": 4.43, "gamma": 114.5}}}, "ground_state": {"method": "r²SCAN", "program": "dft", "energy_above_hull_meV_per_atom": 17, "magnetic_order": "ferromagnetic"}, "notes_on_the_results": {"notes": ["Another cut of this face gives 2.28 J/m²."]}, "run_times": {"this_property": ["The learned potential PET-OMat, first guess at the structure, which DFT may not use (7 atoms): 8 s on 4 vCPUs (Intel Xeon).", "The learned potential PET-OMat, screening and relaxations of candidate slabs, 4 runs (at most 96 atoms): from 24 s (1 face) to 2.0 min (17 faces) on 16 vCPUs, summing to 3.5 min.", "r²SCAN relaxation in a fixed cell, 5 runs (spin-polarised, cell with vacuum): from 42 s (14 atoms, 100 k-points, 5 steps) to 3.6 min (42 atoms, 36 k-points, 4 steps) on 16 vCPUs (AMD EPYC), summing to 11 min.", "r²SCAN single point, 10 runs (spin-polarised): from 53 s (14 atoms, 225 k-points, cell with vacuum) to 5.2 min (42 atoms, 64 k-points, cell with vacuum) on 16 vCPUs (AMD EPYC), summing to 22 min.", "Together these used 9.7 vCPU-hours.", "These runs were for 5 cuts of its faces together."]}}